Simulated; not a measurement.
{"formula": "Co3Ti3Te2O16", "space_group": "Cm", "property": "magnetic ordering temperature, exchange couplings and magnons", "method": {"name": "r²SCAN+U (U = 2.3 eV on Co and 1.4 eV on Ti) fit to collinear orders' energies, with a classical Monte Carlo", "program": "The DFT code and UppASD 6.0.2", "known_error": "On oxides and fluorides with a U it was mostly too low, and came within a quarter of the measured ordering temperature for 7 of 9 in our first test but only 1 of 11 in a second, where it gave 0.1 to 2 times the measured one, and it was far too high for a ferromagnetic iodide."}, "notes": ["These values belong to the calculated collinear order, which may well not be the real one, and another order would have others.", "The couplings are from the energies of collinear orders, with the relaxed crystal held. 24 runs were made, in cells of up to 48 atoms. The k-meshes have 40 to 75 points.", "The model leaves out anisotropy, which can hold a collinear order against a small gain.", "The Curie–Weiss temperature is much rougher than an ordering temperature, and can have the wrong sign where couplings compete.", "A coupling's neighbours are the number of such pairs that an atom of its first site has, on average.", "With a U the couplings and magnons may still be too strong. Classical spins order too low, which can hide that in the temperature.", "An element's sites are numbered as they come in the structure.", "The values leave out spin–orbit coupling.", "The remaining notes are on the crystal's structure and ground state.", "In our tests on oxides, the gap in r²SCAN with a U missed measured ones by 0.5 eV on average, and was about as often too wide as too narrow.", "r²SCAN+U can choose the wrong magnetic order, or give one to a crystal that really has none."], "caution": "Some of these results are doubtful; see the notes after them.", "values": {"curie_temperature_K": null, "mean_field_temperature_K": null, "curie_weiss_temperature_K": -23, "model_keeps_the_order": false, "magnon_bandwidth_meV": null, "mean_spins_with_what_they_induce_μB": {"Co1": 3.0, "Co2": 2.0}, "chief_couplings": [{"pair": "Co2–Co2", "distance_Å": 2.88, "neighbours": 1, "spins": "opposed", "J_meV": -8.4}, {"pair": "Co2–Co2", "distance_Å": 2.98, "neighbours": 1, "spins": "opposed", "J_meV": -5.8}, {"pair": "Co2–Co2", "distance_Å": 5.22, "neighbours": 2, "spins": "opposed", "J_meV": -0.14}, {"pair": "Co2–Co2", "distance_Å": 5.99, "neighbours": 2, "spins": "parallel", "J_meV": 1.6}, {"pair": "Co1–Co2", "distance_Å": 4.87, "neighbours": 2, "spins": "half opposed", "J_meV": -0.25}, {"pair": "Co1–Co2", "distance_Å": 4.88, "neighbours": 2, "spins": "half opposed", "J_meV": 0.16}, {"pair": "Co1–Co2", "distance_Å": 6.37, "neighbours": 2, "spins": "half opposed", "J_meV": 0.9}, {"pair": "Co1–Co2", "distance_Å": 6.37, "neighbours": 2, "spins": "half opposed", "J_meV": 0.25}, {"pair": "Co1–Co2", "distance_Å": 6.55, "neighbours": 2, "spins": "half opposed", "J_meV": -0.6}, {"pair": "Co1–Co1", "distance_Å": 5.87, "neighbours": 2, "spins": "parallel", "J_meV": -0.9}, {"pair": "Co1–Co1", "distance_Å": 5.99, "neighbours": 4, "spins": "parallel", "J_meV": -0.14}]}, "structure": {"cell": {"a": 10.445, "b": 5.867, "c": 9.116, "beta": 91.28}, "sites": [["Co", "2a", 0, 0, 0], ["Co", "4b", 0.0836, 0.2543, 0.5032], ["Ti", "2a", 0.3321, 0, 0.518], ["Ti", "4b", 0.2585, 0.2506, 0.0091], ["Te", "2a", 0.5091, 0, 0.7838], ["Te", "2a", 0.845, 0, 0.2879], ["O", "2a", 0.0074, 0, 0.39], ["O", "2a", 0.1639, 0, 0.5942], ["O", "2a", 0.1782, 0, 0.096], ["O", "2a", 0.3553, 0, 0.9067], ["O", "2a", 0.504, 0, 0.4131], ["O", "2a", 0.6452, 0, 0.6377], ["O", "2a", 0.6983, 0, 0.1471], ["O", "2a", 0.8207, 0, 0.9001], ["O", "4b", 0.0893, 0.2657, 0.8956], ["O", "4b", 0.2702, 0.2636, 0.4033], ["O", "4b", 0.4042, 0.2763, 0.1491], ["O", "4b", 0.4234, 0.2135, 0.6512]], "relaxed_in": "r²SCAN+U (U = 2.3 eV on Co and 1.4 eV on Ti)", "starting_structure": "a calculated one from the Alexandria database"}, "ground_state": {"method": "r²SCAN+U", "program": "dft", "energy_above_hull_meV_per_atom": 124, "magnetic_order": "ferrimagnetic", "kind_of_order_is_decided_in_this_method": false}, "notes_on_the_results": {"notes": ["They are fitted to E = −Σ J e·e over pairs of unit vectors, so a positive J favours parallel spins. There are 14 couplings, out to 6.6 Å, which take in those of longer bonds. Of the couplings, 3 are too small to tell from none, and taken as none. The fit misses the energies by 0.03 meV per spin, where those energies span 13 meV per spin. One of the orders lies 0.75 meV per spin below the calculated order.", "All of one atom's couplings add up to: Co1 −2.44, Co2 +17.8 meV. In such a sum each counts as positive where it favours this order. In the model, parallel spins lie 9.4 meV per spin above this order, with the structure held.", "Cooled in UppASD, the model ends in a spiral or canted state, 0.78 meV per spin below this order. That gain is 12.3% of the cooled state's energy. In that state the Co1–Co1 pairs at 5.87 Å that are parallel in this order have a mean cosine of −1.00, and the Co1–Co2 pairs at 6.37 Å that are opposed in this order have a mean cosine of +0.15.", "In a classical Monte Carlo (UppASD) the cooled state orders at 24 K, against 69 K in mean field. Since that state isn't the collinear order that was calculated, neither of its temperatures is given as a value. In one direction its order has next to no stiffness, since its layers or chains are hardly coupled or since couplings cancel, and a lone layer or chain of such spins never quite orders. So the Monte Carlo's figure is only an estimate: the temperature at which the order spreads across the finite sample that was simulated, or across one of its layers. Whether and where the real crystal orders would depend on its anisotropy and on quantum fluctuations, which are left out. In a ferrimagnet the Curie–Weiss temperature describes only the susceptibility far above the transition, and says little about the transition itself.", "With the same couplings, quantum spins that all had one S would have mean-field and Curie–Weiss temperatures (S + 1)/S times as large as these classical ones. But the model's moments differ in size, and if the real spins do too, no such factor holds.", "The remaining notes are on the crystal's structure and ground state.", "Started from a learned potential's guess instead, DFT relaxes the crystal into another form, with space group P1 and 11.48 Å³ per atom, which is 6 meV per atom lower, and which the energy above the hull doesn't count.", "The magnetic order is undecided, since most of the net moment is that of Co spins, alone or in chains or layers, on which the other spins' couplings largely cancel, and no order was obtained that differs only in that these alternate."]}, "run_times": {"this_property": ["r²SCAN+U single point, 24 runs (spin-polarised): from 21 s (24 atoms, 75 k-points) to 96 s (48 atoms, 45 k-points) on 16 vCPUs, summing to 27 min.", "UppASD, classical Heisenberg Monte Carlo temperature scan with the model's ground state (3 spins and 19 couplings per cell, supercells of some thousands of spins): 67 s on 16 vCPUs (AMD EPYC).", "Together these used 7.4 vCPU-hours."]}}